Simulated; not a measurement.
{"formula": "Sr8PtCu2", "space_group": "C2/m", "property": "Bader charges", "method": {"name": "r²SCAN+rVV10, with Bader's analysis of the density", "program": "our DFT code", "known_error": "In our tests on over 100 crystals, our DFT code's and VASP's mean charges of an element differed by 0.01 e in the median, and by about 0.3 e at most, in perchlorates, where our DFT code's match a calculation with all the electrons."}, "notes": ["Sites are numbered by element in the order of the structure's list, and are given only where an element's atoms differ by 0.05 e or more.", "A Bader charge is not an oxidation state: in a salt it's usually smaller, and in an alloy it also counts how the atoms share the space.", "Our own script averages the atoms' charges, and gives any maximum of the density on a bond between two like atoms of a non-metal or metalloid to those atoms.", "Electrons between the atoms, as in an electride, count as an atom's unless the density has a maximum there.", "The values leave out spin–orbit coupling."], "values": {"mean_charges_e": {"Sr": 0.71, "Pt": -2.43, "Cu": -1.64}, "charges_of_unlike_sites_e": {"Sr1": 0.86, "Sr2": 0.49, "Sr3": 0.75}, "mean_basin_volumes_Å3": {"Sr": 40.9, "Pt": 53.8, "Cu": 44.0}}, "structure": {"cell": {"a": 14.289, "b": 8.103, "c": 8.102, "beta": 90.73}, "sites": [["Sr", "4i", 0.1986, 0, 0.1193], ["Sr", "4i", 0.2862, 0, 0.6073], ["Sr", "8j", 0.0388, 0.2477, 0.7468], ["Pt", "2a", 0, 0, 0], ["Cu", "4i", 0.0817, 0, 0.4604]], "relaxed_in": "r²SCAN+rVV10", "starting_structure": "a calculated one from the Alexandria database"}, "ground_state": {"method": "r²SCAN+rVV10", "program": "our DFT code", "energy_above_hull_meV_per_atom": 86, "magnetic_order": "none"}, "run_times": {"this_property": ["Our DFT code, r²SCAN+rVV10 single point with Bader charges (11 atoms, 200 k-points): 25 s on 16 vCPUs (AMD EPYC)."]}}